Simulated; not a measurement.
{"formula": "Mn5Si", "space_group": "C2/m", "property": "plasma frequency and Fermi velocity", "method": {"name": "r²SCAN", "program": "The DFT code and BoltzTraP2 26.3.1", "known_error": "In our tests on 28 metals, its plasma frequencies missed the measured ones by 13% in the median and were mostly too high, most of all in the magnets Fe and FeSn, at 1.7 and 2.6 times the measured."}, "notes": ["BoltzTraP2 interpolated the bands from 2018 irreducible k-points. The sums over the Fermi surface are at 300 K, without spin–orbit coupling. The plasma frequency is Drude's, unscreened. All electrons are taken to have one mean free path λ, which isn't calculated. Correlations that make electrons heavier are left out.", "These are the figures of the magnetic order that is given, and can change much with that order.", "The remaining notes are on the crystal's structure and ground state.", "r²SCAN can give a metal moments that are too large, or that the real one lacks, and can choose the wrong order.", "r²SCAN's large moments on Mn made several metals' volumes over 5% too large in our tests."], "caution": "The crystal's structure or ground state is in some doubt; see the notes after the results.", "values": {"plasma_frequency_eV": 3.64, "rms_fermi_velocity_1e5_m_per_s": 3.5, "resistivity_times_mean_free_path_1e-16_ohm_m2": 14.1, "lowest_plasma_frequency_eV": 2.84, "highest_plasma_frequency_eV": 4.46, "resistivity_times_mean_free_path_along_best_axis_1e-16_ohm_m2": 10.6, "resistivity_times_mean_free_path_along_worst_axis_1e-16_ohm_m2": 21.3, "spin_polarisation_of_current_percent": -14}, "structure": {"cell": {"a": 8.065, "b": 3.712, "c": 5.218, "beta": 105.76}, "sites": [["Mn", "2a", 0, 0, 0], ["Mn", "4i", 0.3364, 0, 0.173], ["Mn", "4i", 0.3321, 0, 0.6642], ["Si", "2c", 0, 0, 0.5]], "relaxed_in": "r²SCAN", "starting_structure": "a calculated one from the Alexandria database"}, "ground_state": {"method": "r²SCAN", "program": "dft", "energy_above_hull_meV_per_atom": 59, "magnetic_order": "ferrimagnetic"}, "notes_on_the_results": {"notes": ["The plasma frequency is 4.46 eV at 10° from [10−1], 3.44 along b and 2.84 at 15° from [101], with a root mean square of 3.64.", "The resistivity times λ is 10.6 × 10⁻¹⁶ Ω m² at 11° from [10−1], 14.0 along b and 21.3 at 14° from [101], with a harmonic mean of 14.1.", "The mean plasma frequency is 2.39 eV for the majority spin and 2.75 eV for the minority spin, which add in squares. In these sums the two spins have 0.16 and 0.36 states per eV and atom, with root-mean-square velocities of 4.12 and 3.18 × 10⁵ m/s. With one relaxation time, the current's spin polarisation is 14%, in favour of the minority spin.", "The remaining notes are on the crystal's structure and ground state.", "The crystal's relaxation moved far from the starting structure.", "Another structure of this formula, one from Alexandria in space group Amm2, lies 14 meV per atom below the crystal."]}, "run_times": {"this_property": ["r²SCAN single point with band energies, 7 runs (6 atoms, 1,280 k-points, spin-polarised): from 18 s (bands at 673 k-points) to 26 s (bands at 852 k-points) on 16 vCPUs (AMD EPYC), summing to 2.5 min.", "BoltzTraP2, band interpolation and Boltzmann transport, 3 runs (6 atoms): from 7 s (11 bands, 262 irreducible k-points) to 24 s (12 bands, 2,018 irreducible k-points) on 4 vCPUs (AMD EPYC), summing to 41 s.", "Together these used 42 vCPU-minutes."]}}